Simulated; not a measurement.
{"formula": "BiGaO3", "space_group": "R3c", "property": "electronic permittivity and Born charges", "method": {"name": "HSE06 perturbation theory, with the ions held, on the structure from r²SCAN", "program": "dft", "known_error": "In our tests of HSE06 on 19 crystals without moments, the electronic permittivity was typically 2% from the measured one, and at worst 35% too low."}, "notes": ["The indices and the reflectance, at normal incidence, hold well below the gap and above the vibrations, and the polarisability is by Clausius and Mossotti's relation. A single permittivity is a mean over directions, and the single index and the reflectance follow from the mean electronic permittivity. The principal indices are listed lowest first, and the birefringence is their spread.", "Tensors have x along a and y in the plane of a and b, and a Born tensor is that of the atom at its site's listed position, with a row for each direction of the field.", "The structure's stability wasn't tested in HSE06.", "The values leave out spin–orbit coupling.", "The remaining notes are on the crystal's structure and ground state.", "With spin–orbit coupling a gap in r²SCAN is usually too narrow, so it needn't be nearer the real one than the gap without."], "caution": "The crystal's structure or ground state is in some doubt; see the notes after the results.", "values": {"electronic_permittivity": 5.25, "refractive_index": 2.29, "principal_refractive_indices": [2.255, 2.308, 2.308], "birefringence": 0.053, "reflectance_below_the_gap": 0.154, "electronic_polarisability_Å3_per_formula_unit": 8.48, "electronic_permittivity_tensor": [[5.33, 0, 0], [0, 5.33, 0], [0, 0, 5.09]], "born_charges_e": [{"site": "Bi", "mean": 4.67, "tensor": [[4.79, -0.34, 0], [0.34, 4.79, 0], [0, 0, 4.44]]}, {"site": "Ga", "mean": 3.43, "tensor": [[3.47, -0.1, 0], [0.1, 3.47, 0], [0, 0, 3.33]]}, {"site": "O", "mean": -2.7, "tensor": [[-2.64, -0.3, 0.55], [-0.09, -2.87, 0.22], [0.55, 0.03, -2.59]]}]}, "structure": {"cell": {"a": 5.528, "c": 13.744}, "sites": [["Bi", "6a", 0, 0, 0], ["Ga", "6a", 0, 0, 0.2228], ["O", "18b", 0.1174, 0.3508, 0.2878]], "relaxed_in": "r²SCAN", "starting_structure": "a calculated one from the Materials Project"}, "ground_state": {"method": "r²SCAN", "program": "dft", "energy_above_hull_meV_per_atom": 51, "magnetic_order": "none"}, "notes_on_the_results": {"notes": ["The remaining notes are on the crystal's structure and ground state.", "Another structure of this formula, a measured one (COD 4002370) in space group Pcca, lies 35 meV per atom below the crystal.", "Without spin–orbit coupling, a wide gap in r²SCAN of an oxide of Bi is typically within about 10% of the measured edge of absorption."]}, "run_times": {"this_property": ["HSE06 single point (10 atoms, 3×3×3 k-mesh): 9 s on 16 vCPUs (AMD EPYC).", "HSE06 DFPT permittivity and Born charges with their ground state (10 atoms, 3×3×3 k-mesh, further k-points of its own for the field's response): 34 s on 16 vCPUs (AMD EPYC).", "Together these used 11 vCPU-minutes."]}}